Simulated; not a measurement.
{"formula": "ZnNiMnTe3", "space_group": "P2_1/m", "property": "Bader charges", "method": {"name": "r²SCAN+rVV10, with Bader's analysis of the density", "program": "our DFT code", "known_error": "In our tests on over 100 crystals, our DFT code's and VASP's mean charges of an element differed by 0.01 e in the median, and by about 0.3 e at most, in perchlorates, where our DFT code's match a calculation with all the electrons."}, "notes": ["Sites are numbered by element in the order of the structure's list, and are given only where an element's atoms differ by 0.05 e or more.", "A Bader charge is not an oxidation state: in a salt it's usually smaller, and in an alloy it also counts how the atoms share the space.", "Our own script averages the atoms' charges, and gives any maximum of the density on a bond between two like atoms of a non-metal or metalloid to those atoms.", "Electrons between the atoms, as in an electride, count as an atom's unless the density has a maximum there.", "The values leave out spin–orbit coupling.", "The remaining notes are on the crystal's structure and ground state.", "r²SCAN+rVV10 can give a metal moments that are too large, or that the real one lacks, and can choose the wrong order."], "caution": "The crystal's structure or ground state is in some doubt; see the notes after the results.", "structure": {"cell": {"a": 7.455, "b": 3.972, "c": 10.216, "beta": 104.04}, "sites": [["Zn", "2e", 0.1154, 0.25, 0.0894], ["Ni", "2e", 0.5473, 0.25, 0.4304], ["Mn", "2e", 0.6772, 0.25, 0.6948], ["Te", "2e", 0.0538, 0.25, 0.8181], ["Te", "2e", 0.2401, 0.25, 0.4982], ["Te", "2e", 0.478, 0.25, 0.175]], "relaxed_in": "r²SCAN+rVV10", "starting_structure": "a calculated one from the Open Quantum Materials Database"}, "values": {"mean_charges_e": {"Zn": 0.5, "Ni": -0.09, "Mn": 0.9, "Te": -0.44}, "charges_of_unlike_sites_e": {"Te1": -0.58, "Te2": -0.26, "Te3": -0.47}, "mean_basin_volumes_Å3": {"Zn": 14.9, "Ni": 12.9, "Mn": 12.6, "Te": 35.4}}, "ground_state": {"method": "r²SCAN+rVV10", "program": "our DFT code", "energy_above_hull_meV_per_atom": 75, "magnetic_order": "ferrimagnetic", "kind_of_order_is_decided_in_this_method": false}, "notes_on_the_results": {"notes": ["The remaining notes are on the crystal's structure and ground state.", "The magnetic order is undecided, since the lowest states are too close to rank with confidence."]}, "run_times": {"this_property": ["Our DFT code, r²SCAN+rVV10 single point with Bader charges (12 atoms, 320 k-points, spin-polarised): 2.1 min on 16 vCPUs (Intel Xeon)."]}}